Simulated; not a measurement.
{"formula": "NaCrGeS3", "space_group": "P2_1/m", "property": "relaxed structure and formation energy", "method": {"name": "r²SCAN+rVV10", "program": "dft", "known_error": "On layered crystals in our tests, it missed measured formation enthalpies by 0.08 eV per atom and volumes by 1.9% on average. Its competing phases and elements may have used any of our builds. Put on one zero, their energies agreed within 0.13 meV per atom in nine of ten, but about one magnetic run in fifty ended in another state."}, "notes": ["The hull is built from a list of measured and predicted phases of these elements, in the same method. Most of those were relaxed by a learned potential and then loosely by DFT, which in a few left the potential's cell as it was.", "In our tests the cohesive energies of 22 transition metals missed by 0.4 eV per atom on average, and a compound carries its elements' errors in proportion.", "A label such as S1 counts that element's sites, in the structure's order.", "Our list of phases has no other structure of this formula, so none was compared.", "Its gap is called direct or indirect in the zone of the magnetic cell, which is twice as large as the crystal's primitive cell and folds its bands.", "Without a U, the gap in r²SCAN+rVV10 of a compound with moments on an open d shell can be several times too narrow.", "r²SCAN+rVV10 can choose the wrong magnetic order, or give one to a crystal that really has none."], "structure": {"cell": {"a": 6.608, "b": 3.572, "c": 10.35, "beta": 103.25}, "sites": [["Na", "2e", 0.0533, 0.25, 0.1657], ["Cr", "2e", 0.5505, 0.25, 0.1447], ["Ge", "2e", 0.3651, 0.25, 0.5599], ["S", "2e", 0.2753, 0.25, 0.9462], ["S", "2e", 0.6197, 0.25, 0.7611], ["S", "2e", 0.8108, 0.25, 0.3557]], "relaxed_in": "r²SCAN+rVV10", "before_relaxation": {"source": "a calculated one from the Open Quantum Materials Database", "space_group": "P2_1/m", "cell": {"a": 6.926, "b": 3.609, "c": 10.625, "beta": 107.95}, "sites": [["Na", "2e", 0.0318, 0.25, 0.1975], ["Cr", "2e", 0.532, 0.25, 0.147], ["Ge", "2e", 0.3915, 0.25, 0.564], ["S", "2e", 0.297, 0.25, 0.9284], ["S", "2e", 0.6442, 0.25, 0.7744], ["S", "2e", 0.7837, 0.25, 0.3654]]}}, "values": {"formation_energy_eV_per_atom": -0.941, "energy_above_hull_meV_per_atom": 12, "cohesive_energy_eV_per_atom": 3.97, "band_gap_eV": 1.28, "gap_is_direct": false, "least_direct_gap_eV": 1.39, "density_g_per_cm3": 3.4, "volume_Å3_per_atom": 19.82, "magnetic_order": "antiferromagnetic", "kind_of_order_is_decided_in_this_method": true, "net_moment_μB_per_formula_unit": 0.0, "dimensions_of_bonding": 2, "is_polar": false, "nearest_neighbours_Å": {"Ge–S": 2.36, "Cr–S": 2.41, "Na–S": 2.77}, "neighbours": {"Na": "6 S at 2.77 to 2.97 Å [NaS₆ octahedron, angles 74 to 110°]", "Cr": "6 S (1 at 2.41, 4 at 2.43 and 1 at 2.45 Å) [CrS₆ octahedron, angles 85 to 95°]", "Ge": "3 S (1 at 2.36 and 2 at 2.40 Å) [GeS₃ trigonal pyramid]", "S1": "3 Cr (1 at 2.41 and 2 at 2.43 Å) and 3 Na (2 at 2.84 and 1 at 2.97 Å)", "S2": "1 Ge at 2.36 Å, 2 Cr at 2.43 Å and 2 Na at 2.77 Å", "S3": "2 Ge at 2.40 Å, 1 Cr at 2.45 Å and 1 Na at 2.81 Å"}, "shortest_distances_of_other_pairs_Å": {"Ge–Ge": 2.99, "Na–Cr": 3.28, "Cr–Cr": 3.42, "Cr–Ge": 3.47, "Na–Na": 3.57}, "lowest_mixture_of_other_formulas": [{"formula": "Na2Ge2S5", "space_group": "Pna2_1", "share_of_atoms": 0.375, "formation_energy_eV_per_atom": -0.816, "structure_is_by_analogy": true}, {"formula": "NaCrS2", "space_group": "R-3m", "share_of_atoms": 0.333, "formation_energy_eV_per_atom": -1.278, "structure_is_from": "the Materials Project"}, {"formula": "Cr2S3", "space_group": "R-3", "share_of_atoms": 0.208, "formation_energy_eV_per_atom": -1.059, "structure_is_from": "the Materials Project"}, {"formula": "Ge", "share_of_atoms": 0.083}], "energy_above_that_mixture_meV_per_atom": 12}, "notes_on_the_results": {"notes": ["DFT reaches this structure both by itself and after a learned potential has taken the relaxation's first steps. No distortion of lower symmetry was looked for, except any that an order of spins or orbitals brings, so the crystal may be unstable against one.", "Through its 6 S, Na shares faces with 2 Cr, edges with 4 Na, and corners with 8 Cr and 4 Ge. Through its 6 S, Cr shares faces with 2 Na, edges with 4 Cr and 2 Ge, and corners with 8 Na. Through its 3 S, Ge shares edges with 2 Cr, and corners with 4 Na and 2 Ge (Ge–S–Ge 96°).", "The strongest bonds, judged by their lengths, form layers, and the shortest contact between those is Ge–Ge at 2.99 Å.", "The formation energy is relative to bcc Na, antiferromagnetic bcc Cr, diamond Ge and orthorhombic S₈.", "The Na₂Ge₂S₅ in the mixture lies 11 meV per atom below a measured form, which is in space group Cmcm (COD 1538474)."]}, "run_times": {"relaxation_and_ground_state": ["The learned potential PET-OMat, first guess at the structure, which DFT may not use (12 atoms): 11 s on 4 vCPUs (AMD EPYC).", "r²SCAN+rVV10 single point, 8 runs (12 atoms): from 8 s (48 k-points, light settings) to 23 s (48 k-points, spin-polarised) on 4 vCPUs, summing to 2.1 min.", "r²SCAN+rVV10 single point, 10 runs (spin-polarised, light settings): from 5 s to 14 s (both of those: 24 atoms, 24 k-points) on 16 vCPUs, summing to 72 s.", "r²SCAN+rVV10 relaxation, 8 runs (spin-polarised): from 6 s (12 atoms, 24 k-points, 2 steps) to 33 s (24 atoms, 24 k-points, 7 steps) on 16 vCPUs, summing to 2.1 min.", "r²SCAN+rVV10 single point with band energies, 4 runs (24 atoms, 84 k-points, spin-polarised): from 16 s to 29 s (both of those: bands at 17 k-points) on 16 vCPUs, summing to 90 s.", "Together these used 86 vCPU-minutes."]}}